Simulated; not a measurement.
{"formula": "Rb2TiBr2Cl4", "space_group": "I4/mmm", "property": "band gap", "method": {"name": "HSE06, without phonons or spin–orbit coupling, but for the values that name the coupling", "program": "dft", "known_error": "We have no test on such crystals, and in our tests on other compounds of early transition metals HSE06 was usually wider than the measured gap, mostly an edge of absorption, by 0.4 to 1.0 eV."}, "notes": ["The change that spin–orbit coupling makes to the gap is from HSE06 made self-consistent with it.", "Coordinates of k are in the reciprocal axes of the conventional cell."], "values": {"band_gap_eV": 2.95, "gap_type": "indirect", "valence_top_at": "Γ", "conduction_bottom_at": "zone-boundary point k = (0.5, 0.5, 0)", "least_direct_gap_eV": 2.98, "least_direct_gap_at": "Γ", "band_gap_with_spin_orbit_eV": 2.83, "gap_type_with_spin_orbit": "indirect, but nearly direct", "least_direct_gap_with_spin_orbit_eV": 2.86}, "structure": {"cell": {"a": 7.101, "c": 10.058}, "sites": [["Rb", "4d", 0, 0.5, 0.25], ["Ti", "2a", 0, 0, 0], ["Br", "4e", 0, 0, 0.2507], ["Cl", "8h", 0.2332, 0.2332, 0]], "relaxed_in": "r²SCAN+rVV10", "starting_structure": "a calculated one, made by putting other elements into a structure from the Materials Project or the Crystallography Open Database and relaxing it with the learned potential PET-OMat"}, "ground_state": {"method": "r²SCAN+rVV10", "program": "dft", "energy_above_hull_meV_per_atom": 3, "band_gap_eV": 1.98, "magnetic_order": "none"}, "notes_on_the_results": {"notes": ["The remaining notes are on the crystal's structure and ground state.", "The crystal's relaxation began in space group Fmmm with 9 atoms in the primitive cell, and ended within 0.03 Å of the higher symmetry of space group I4/mmm."]}, "run_times": {"this_property": ["HSE06 single point (9 atoms, 4×4×4 k-mesh): 12 s on 16 vCPUs (Intel Xeon).", "r²SCAN+SOC single point with band energies (9 atoms, 3×3×3 k-mesh, with a search for the band edges over many further k-points): 4 s on 16 vCPUs (AMD EPYC).", "HSE06 single point with band energies (9 atoms, 3×3×3 k-mesh, bands at 4 k-points): 8 s on 16 vCPUs (AMD EPYC).", "HSE06+SOC single point with band energies (9 atoms, 3×3×3 k-mesh, bands at 1 k-point): 30 s on 16 vCPUs (AMD EPYC).", "r²SCAN single point, 2 runs (9 atoms): 7 s (4×4×4 k-mesh) and 16 s (144 k-points) on 4 vCPUs.", "r²SCAN single point with band energies, 2 runs (9 atoms, 4×4×4 k-mesh): 8 s (bands at 12 k-points) and 18 s (bands at 46 k-points) on 4 vCPUs.", "Together these used 18 vCPU-minutes."]}}